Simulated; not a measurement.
{"formula": "Tl2BaSnSe4", "space_group": "I-42m", "property": "Bader charges", "method": {"name": "r²SCAN+rVV10, with Bader's analysis of the density", "program": "our DFT code", "known_error": "In our tests on over 100 crystals, our DFT code's and VASP's mean charges of an element differed by 0.01 e in the median, and by about 0.3 e at most, in perchlorates, where our DFT code's match a calculation with all the electrons."}, "notes": ["A Bader charge is not an oxidation state: in a salt it's usually smaller, and in an alloy it also counts how the atoms share the space.", "Our own script averages the atoms' charges, and gives any maximum of the density on a bond between two like atoms of a non-metal or metalloid to those atoms.", "The values leave out spin–orbit coupling.", "The remaining notes are on the crystal's structure and ground state.", "Without spin–orbit coupling, a narrow gap in r²SCAN+rVV10 of a compound of Sb, Te, Hg or Tl can be too wide as well as too narrow.", "With spin–orbit coupling a gap in r²SCAN+rVV10 is usually too narrow, so it needn't be nearer the real one than the gap without."], "values": {"mean_charges_e": {"Tl": 0.52, "Ba": 1.46, "Sn": 1.22, "Se": -0.93}, "mean_basin_volumes_Å3": {"Tl": 29.2, "Ba": 27.2, "Sn": 20.2, "Se": 33.7}}, "structure": {"cell": {"a": 7.812, "c": 7.887}, "sites": [["Tl", "4c", 0, 0.5, 0], ["Ba", "2a", 0, 0, 0], ["Sn", "2b", 0, 0, 0.5], ["Se", "8i", 0.1891, 0.1891, 0.3116]], "relaxed_in": "r²SCAN+rVV10", "starting_structure": "a calculated one, made by putting other elements into a structure from the Materials Project or the Crystallography Open Database and relaxing it with the learned potential PET-OMat"}, "ground_state": {"method": "r²SCAN+rVV10", "program": "our DFT code", "energy_above_hull_meV_per_atom": 12, "magnetic_order": "none"}, "run_times": {"this_property": ["Our DFT code, r²SCAN+rVV10 single point with Bader charges (8 atoms, 192 k-points): 35 s on 4 vCPUs (AMD EPYC)."]}}